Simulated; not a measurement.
{"formula": "MgSnO3", "space_group": "R-3", "property": "surface energy and band edges", "of": {"face": "(0 0 0 1)", "termination": "Mg, with 3 O at 0.87 Å beneath it as cut"}, "method": {"name": "r²SCAN on a slab, with HSE06 for the band edges that are marked so", "program": "dft", "known_error": "In our tests on ten faces, ionisation energies were on average 0.4 eV off in HSE06 and 0.8 in r²SCAN, and up to 1.1 and 1.7 too low (MgO), and seven faces' affinities 0.3 and 0.4 eV off on average, and up to 0.9 and 1.2; the surface energy is untested."}, "notes": ["The cut breaks 25.0 Mg–O (2.19 Å) bonds per nm², for the two new faces together.", "The slab is bare and stoichiometric. A learned potential (PET-OMat) chose its cut and starting positions, from which r²SCAN relaxed it, with its middle held. A reconstruction may have been missed.", "The values leave out spin–orbit coupling.", "The remaining notes are on the crystal's structure and ground state.", "The gap in r²SCAN is typically 20 to 30% too narrow, by our tests."], "values": {"surface_energy_J_per_m2": 1.06, "ionisation_energy_eV": 6.22, "electron_affinity_eV": 2.69, "ionisation_energy_hse06_eV": 6.95, "electron_affinity_hse06_eV": 2.44, "gap_at_face_eV": 3.53, "tensile_surface_stress_averaged_over_directions_N_per_m": -2.4, "outer_atoms_move_out_from_slab_middle_A": {"Mg": -0.55}}, "structure": {"cell": {"a": 5.265, "c": 14.102}, "sites": [["Mg", "6c", 0, 0, 0.1435], ["Sn", "6c", 0, 0, 0.3523], ["O", "18f", 0.0056, 0.3031, 0.2512]], "relaxed_in": "r²SCAN", "starting_structure": "a calculated one from the Materials Project", "slab": {"atoms": 50, "thickness_A": 23.5, "surface_cell": {"a": 5.27, "b": 5.27, "gamma": 120.0}}}, "ground_state": {"method": "r²SCAN", "program": "dft", "energy_above_hull_meV_per_atom": 9, "magnetic_order": "none"}, "run_times": {"this_property": ["The learned potential PET-OMat, first guess at the structure, which DFT may not use (10 atoms): 12 s on 4 vCPUs (AMD EPYC).", "The learned potential PET-OMat, screening and relaxations of candidate slabs, 3 runs (at most 128 atoms): from 52 s (1 face) to 5.5 min (14 faces) on 16 vCPUs (AMD EPYC), summing to 8.2 min.", "r²SCAN relaxation in a fixed cell, 3 runs (cell with vacuum, 5 steps): from 15 s (30 atoms, 16 k-points) to 87 s (40 atoms, 12 k-points) on 4 vCPUs (Intel Xeon), summing to 2.4 min.", "r²SCAN single point, 4 runs: from 5 s (10 atoms, 108 k-points) to 12 s (30 atoms, 16 k-points, cell with vacuum) on 4 vCPUs, summing to 34 s.", "r²SCAN single point, 2 runs (cell with vacuum): 10 s (30 atoms, 16 k-points) and 12 s (40 atoms, 12 k-points) on 16 vCPUs (AMD EPYC).", "r²SCAN relaxation in a fixed cell, 3 runs (cell with vacuum): from 18 s (50 atoms, 16 k-points, 5 steps) to 39 s (60 atoms, 12 k-points, 6 steps) on 16 vCPUs (AMD EPYC), summing to 79 s.", "r²SCAN single point, 3 runs (cell with vacuum): from 12 s to 17 s (both of those: 50 atoms, 16 k-points) on 16 vCPUs (AMD EPYC), summing to 43 s.", "r²SCAN single point, 3 runs (cell with vacuum): from 13 s (30 atoms, 9 k-points) to 24 s (40 atoms, 6 k-points) on 4 vCPUs (AMD EPYC), summing to 54 s.", "r²SCAN single point with band energies, 3 runs (cell with vacuum): from 17 s (50 atoms, 16 k-points, bands at 14 k-points) to 53 s (60 atoms, 12 k-points, bands at 29 k-points) on 16 vCPUs (AMD EPYC), summing to 1.8 min.", "r²SCAN single point with band energies (10 atoms, 4×4×4 k-mesh, bands at 1 k-point): 6 s on 4 vCPUs (AMD EPYC).", "HSE06 single point with band energies (10 atoms, 4×4×4 k-mesh, bands at 2 k-points): 12 s on 16 vCPUs (AMD EPYC).", "HSE06 single point, 3 runs (cell with vacuum): from 23 s (30 atoms, 9 k-points) to 49 s (40 atoms, 6 k-points) on 16 vCPUs (AMD EPYC), summing to 1.7 min.", "Together these used 4.1 vCPU-hours.", "These runs were for 3 cuts of its faces together."]}}